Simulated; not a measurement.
{"step": "H2* + F* → HF* + H*", "face": "C49-TiSi₂(021)", "about": "Part of a network of reactions for the thermal atomic layer deposition of TiSi2 on itself. The slab was cut from the crystal at rev-vdW-DF2's lattice (a = 3.537, b = 13.585, c = 3.572 Å), and is 8.6 Å thick, with its lowest 56% of atoms held and Si outermost. In rev-vdW-DF2 it had the lowest surface energy, by only 0.1%, of 34 endings of 9 low-index faces that aren't polar, each in its smallest cell, at chemical potentials midway between those of the film's equilibria with its two neighbouring solids. In rev-vdW-DF2's tests of this slab with Cl, CO and an adatom, a finer k-mesh than the energies' moved an energy of adsorption by up to 0.010 eV (0.7%), a wider cell (where the site was the same) by 0.01 eV (0.8%), and more held layers by 0.04 eV (3.3%), where the percentages are of those energies' mean size. By rev-vdW-DF2's static energies this ending would take up more Si even at the film's Si-poor limit, so a lone fragment here binds to a face that would probably be partly covered. The solid TiSi2 of a cycle's reactions is the usual form, against which this one's static energy is -0.015 eV an atom in rev-vdW-DF2. The film is taken to be this form of the crystal, though it may grow in another, or be amorphous.", "method": "Plane-wave PAW DFT in our DFT code. rev-vdW-DF2 made the structures and vibrations, from starts that learned potentials proposed, and r²SCAN+rVV10, optB88-vdW and RPBE are single points on those structures. optB88-vdW is close kin to rev-vdW-DF2, so their agreement shows little, and RPBE has no dispersion, so it binds large fragments too weakly. A star marks what is adsorbed. Each fragment is alone in its cell on a clean face, where a film that grows is crowded and rough. Energies are electronic, with no zero-point energy unless they say so. The slab is Ti30Si60, with its lowest 50 atoms held, in a cell of 1.36 nm² by 27.5 Å, with a dipole correction. Its k-mesh is 2×2 shifted for structures and 3×3 for energies, which are extrapolated from a Gaussian smearing of 0.2 eV. Each energy had a search for lower electronic states. rev-vdW-DF2's also tested for a magnet, and the other methods have spin only where it found one. Wavenumbers are with the slab held still, so by the reduced mass the stretch of a bond to one of its atoms is too low, by up to about half where that atom is much the lighter. Reactants and products are each at their lowest found, and apart, from runs that aren't among those timed here. For a metal complex that any cycle doses, a whole silane, H2, O2, O3 and N2O, that is only among the forms in which it lands from the gas. Atoms count as bonded within 1.22 times the sum of their covalent radii plus 0.1 Å, and hollows of different stacking aren't told apart.", "search": "The learned potential PET-MAD began 18 scans and 40 guesses with the bonds half made, and refined the lowest, which it also tried at 24 other places. Another learned potential climbed from 32 copies of the lowest tops. DFT tried 3 of the lowest paths, and a lower one may exist. Moves between sites and conformers are taken to be faster than the step. One calculator jumped between all these structures, which is the likely cause of any warning on its trajectory's energy.", "known_errors": ["Against 15 barriers of small molecules on Ru, Rh, Ir and NiAl, derived from measurements (three are those of functionals that match molecular beams, one of them RPBE), the mean absolute error was 0.41 eV (46% of the mean size) in rev-vdW-DF2, 0.50 (55%) in r²SCAN+rVV10, 0.35 (39%) in optB88-vdW and 0.16 (18%) in RPBE. On average rev-vdW-DF2 put the 7 from the gas 0.56 eV (77%) too low, the 5 splittings on the surface 0.29 eV (31%) too low and the 3 recombinations 0.28 eV (22%) too high. In rev-vdW-DF2, 29 differences between them of over 0.2 eV (0.87 on average) were 58% off, and 86% had the right sign. So rev-vdW-DF2 missed our pass mark (0.2 eV and 25%, with differences under 50% off and 85% right in sign). RPBE met it. Trends between faces are barely tested. No measured case had a halogen, a precursor or a large ligand, or was on Mo or a silicide.", "A random 162 steps were searched again on PET-MAD alone, about three times as hard and from another seed. In rev-vdW-DF2 its top was over 0.1 eV lower (about 14% of a typical barrier) in 24, and that much higher in 11. Only 10 of the lower ones were converged saddles that lead to the products, and those were at most 0.5 eV lower.", "As a test of the program alone, VASP made r²SCAN+rVV10 single points on the same structures for 1099 steps of smaller fragments without spin. Its barriers differed from our DFT code's by a mean 0.004 eV (0.6% of their mean size), and by at most 0.03."], "outcome": "The top is a saddle that was converged on DFT's forces, with a negative curvature along its mode. DFT relaxations from its two sides gave the structures before and after it. Those could stop at 0.05 eV/Å, so either may be a shelf and no true minimum.", "top_above_the_reactants_eV": {"rev-vdW-DF2": 1.18, "r²SCAN+rVV10": 1.22, "optB88-vdW": 1.25, "RPBE": 1.33, "range": "0.15 eV, 12% of their mean size (0.07 eV without RPBE)"}, "reaction_energy_eV": {"rev-vdW-DF2": 0.72, "r²SCAN+rVV10": 0.73, "optB88-vdW": 0.8, "RPBE": 0.65, "range": "0.15 eV, 21% of their mean size (0.08 eV without RPBE)", "signs": "agree"}, "rates": {"about": "By transition-state theory, at kT/h over the highest in free energy of the top and the two sides, with no tunnelling, diffusion or count of equivalent paths. Where two fragments meet, a constant is per site, and is to be multiplied by both coverages. The adsorbate's atoms vibrate harmonically on a rigid slab, with imaginary modes and those under 50 cm⁻¹ raised to that, which understates the entropy of what is loosely bound.", "°C": [200, 300, 400], "forward": {"rev-vdW-DF2_zero_point_change_to_the_top_eV": 0.06, "rev-vdW-DF2_prefactor_over_the_top_at_300_°C_per_s": "8.2e+09", "log10_rate_constant_per_s": {"rev-vdW-DF2": [-3.2, -1.0, 0.5], "r²SCAN+rVV10": [-3.6, -1.4, 0.1], "optB88-vdW": [-3.9, -1.6, 0.0], "RPBE": [-4.8, -2.3, -0.6], "range": [1.6, 1.3, 1.1], "range_without_RPBE": [0.7, 0.6, 0.5]}}, "backward": {"rev-vdW-DF2_zero_point_change_to_the_top_eV": -0.05, "rev-vdW-DF2_prefactor_over_the_top_at_300_°C_per_s": "4.4e+11", "log10_rate_constant_per_s": {"rev-vdW-DF2": [7.3, 8.0, 8.6], "r²SCAN+rVV10": [6.9, 7.7, 8.3], "optB88-vdW": [7.5, 8.2, 8.7], "RPBE": [4.9, 6.1, 6.9], "range": [2.6, 2.1, 1.8], "range_without_RPBE": [0.6, 0.5, 0.4]}}}, "in_rev-vdW-DF2": {"apart": {"H2*": "no bond to the slab", "F*": "F to 1 Si and 1 Ti", "HF*": "no bond to the slab", "H*": "H to 1 Si"}, "along_the_path": {"before": {"eV_against_the_top_on_the_structures_mesh": -1.17, "parting_H1–H2_Å": 0.75, "forming_H2–F3_Å": 2.9, "bonded": "F to 1 Si and 1 Ti"}, "top": {"eV_against_the_top_on_the_structures_mesh": 0.0, "parting_H1–H2_Å": 0.85, "forming_H2–F3_Å": 1.43, "bonded": "H to 1 Si; F to 1 Ti"}, "after": {"eV_against_the_top_on_the_structures_mesh": -0.32, "parting_H1–H2_Å": 1.31, "forming_H2–F3_Å": 0.98, "bonded": "H to 1 Si; F to 1 Ti"}}, "at_the_top": {"bonds_to_the_slab_Å": {"H1–Si(s)": [1.79], "F3–Ti(s)": [1.94]}, "own_bonds_Å": {"H1–H2": 0.85}, "bader_charge_e": -0.72, "bader_charges_e": {"H1": -0.32, "H2": 0.31, "F3": -0.71}, "work_function_eV": {"clean": 4.95, "with_it": 4.9}, "d_band_centre_of_the_bonded_atoms_when_clean_eV": 1.01, "largest_move_of_a_slab_atom_Å": 0.47, "wavenumbers_cm-1": "451i 117 198 246 444 804 805 1185 2756", "structure_Å": "H1 0.00 0.00 1.25; H2 0.56 0.64 1.24; F3 1.49 1.71 1.04; Si(s) -0.12 -0.14 -0.54; Ti(s) 1.79 2.07 -0.84"}}, "run_times": ["a search for a fragment's poses with the learned potential PET-MAD (92 atoms): 116 s on 16 vCPUs (Intel Xeon).", "a search for a step's saddles with the learned potential PET-MAD (93 atoms): 1,283 s on 16 vCPUs (AMD EPYC).", "rev-vdW-DF2 search for a saddle and its ends in our DFT code, with the learned potential PET-MAD choosing the steps (93 atoms): 1,447 s on 16 vCPUs (Intel Xeon).", "rev-vdW-DF2 relaxation of a slab in our DFT code (90 atoms): 52 s on 16 vCPUs (Intel Xeon).", "rev-vdW-DF2 single point on a slab in our DFT code, with a search for lower electronic states, 3 runs (90 to 93 atoms): 22 to 591 s each on 16 vCPUs (AMD EPYC, Intel Xeon).", "r²SCAN+rVV10 single point on a slab in our DFT code, with a search for lower electronic states, 2 runs (90 to 93 atoms): 124 to 206 s each on 16 vCPUs (AMD EPYC, Intel Xeon).", "optB88-vdW single point on a slab in our DFT code, with a search for lower electronic states, 2 runs (90 to 93 atoms): 68 to 113 s each on 16 vCPUs (Intel Xeon).", "RPBE single point on a slab in our DFT code, with a search for lower electronic states, 2 runs (90 to 93 atoms): 38 to 85 s each on 16 vCPUs (AMD EPYC, Intel Xeon).", "searches for saddles and their ends with a learned potential, and not DFT (93 atoms): 37 s on one shared H100.", "rev-vdW-DF2 force constants of an adsorbate by finite differences in our DFT code (93 atoms): 311 s on 16 vCPUs (Intel Xeon)."]}